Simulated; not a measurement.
{"formula": "C4H2BrIN2", "space_group": "Pnma", "property": "spin–orbit splittings at the band edges", "method": {"name": "r²SCAN with spin–orbit coupling", "program": "dft", "known_error": "In our tests on 11 semiconductors with no atom heavier than tellurium, r²SCAN's split-off energies were typically 5% under the measured ones (in Carrier and Wei, arXiv:cond-mat/0403409), while its gaps are usually too narrow, and its spin splittings have had only one test against measurement (Sakano et al., arXiv:1205.3005)."}, "notes": ["The bands, and so the gap, were made self-consistent with spin–orbit coupling, with no atom moved.", "The crystal has an inversion, which with time reversal keeps every level twofold, so no band's spins are split.", "Coordinates of k are in the reciprocal axes of the conventional cell.", "The remaining notes are on the crystal's structure and ground state.", "In a crystal of molecules, the gap in r²SCAN+rVV10 was typically 35 to 45% narrower than by G₀W₀ in our tests."], "values": {"r²SCAN_gap_without_the_coupling_eV": 3.08, "r²SCAN_gap_with_the_coupling_eV": 3.04, "valence_top_at": "Γ", "conduction_bottom_at": "near k = (0, 0.46, 0)", "valence_spin_splitting_meV": 0, "valence_spin_splitting_coefficient_α_eV_Å": 0, "conduction_spin_splitting_meV": 0, "conduction_spin_splitting_coefficient_α_eV_Å": 0}, "structure": {"cell": {"a": 6.054, "b": 6.48, "c": 15.994}, "sites": [["C", "4c", 0.0182, 0.25, 0.0053], ["C", "4c", 0.1177, 0.25, 0.9271], ["C", "4c", 0.3467, 0.25, 0.9234], ["C", "4c", 0.3556, 0.25, 0.0646], ["H", "4c", 0.3393, 0.25, 0.4883], ["H", "4c", 0.4357, 0.25, 0.8646], ["N", "4c", 0.1393, 0.25, 0.0752], ["N", "4c", 0.4671, 0.25, 0.9933], ["I", "4c", 0.0501, 0.25, 0.3257], ["Br", "4c", 0.4453, 0.25, 0.6707]], "relaxed_in": "r²SCAN+rVV10", "starting_structure": "a measured one from the Crystallography Open Database"}, "ground_state": {"method": "r²SCAN+rVV10", "program": "dft", "energy_above_hull_meV_per_atom": 366, "magnetic_order": "none"}, "notes_on_the_results": {"notes": ["Without the coupling, neither edge is a threefold level that lies clear of the other bands, so no split-off energy is given.", "The remaining notes are on the crystal's structure and ground state.", "Its volume ends 6% smaller than in the measured structure from which it began. The calculation leaves out thermal and zero-point expansion."]}, "run_times": {"this_property": ["r²SCAN single point (40 atoms, 18 k-points): 30 s on 4 vCPUs (Intel Xeon).", "r²SCAN single point (40 atoms, 60 k-points): 8 s on 16 vCPUs (AMD EPYC).", "r²SCAN single point with band energies, 2 runs (40 atoms, 18 k-points): 9 s (bands at 36 k-points) and 19 s (bands at 16 k-points) on 16 vCPUs.", "r²SCAN+SOC single point with band energies (40 atoms, 18 k-points, with a search for the band edges over many further k-points): 35 s on 16 vCPUs (Intel Xeon).", "Together these used 21 vCPU-minutes."]}}